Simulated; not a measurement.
{"formula": "CeNBr", "space_group": "P4/nmm", "property": "band gap under pressure", "method": {"name": "r²SCAN+rVV10, from cells of slightly less and more volume with the shape and atoms relaxed, at 0 K", "program": "dft", "known_error": "In our tests of r²SCAN on nine mostly stiff crystals without moments, the gap's dE/d ln V was on average 1.0 eV from the measured one and its dE/dP 7 meV per GPa, though a soft crystal's error per GPa can be many times that."}, "notes": ["Its molecules, chains or layers are only weakly bound to one another, so the modulus, and any slope per GPa, is rough.", "The remaining notes are on the crystal's structure and ground state.", "The gap in r²SCAN+rVV10 is typically 20 to 30% too narrow, by our tests."], "caution": "Some of these results are doubtful; see the notes after them.", "structure": {"origin_choice": 2, "cell": {"a": 3.932, "c": 7.983}, "sites": [["Ce", "2c", 0.25, 0.25, 0.1432], ["N", "2a", 0.75, 0.25, 0], ["Br", "2c", 0.25, 0.25, 0.6509]], "relaxed_in": "r²SCAN+rVV10", "starting_structure": "a calculated one, made by putting other elements into a structure from the Materials Project or the Crystallography Open Database and relaxing it with the learned potential PET-OMat"}, "values": {"gap_slope_with_pressure_meV_per_GPa": 8.0, "gap_slope_with_log_volume_eV": -0.19, "least_direct_gap_slope_with_log_volume_eV": null, "hydrostatic_bulk_modulus_GPa": 23.4}, "ground_state": {"method": "r²SCAN+rVV10", "program": "dft", "energy_above_hull_meV_per_atom": 0, "band_gap_eV": 1.58, "magnetic_order": "none"}, "notes_on_the_results": {"notes": ["With 2% less and more volume (steps of 0.02 in ln V), and the shape and atoms relaxed, the pressure changes by +0.50 and −0.44 GPa, which is a bulk modulus of 23.4 GPa. Each 1% of volume changes a by −0.03% and c by 1.07%.", "The r²SCAN+rVV10 gap changes by +4 meV when squeezed and by −3 meV when stretched, so dE/d ln V is −0.19 eV and dE/dP is 8.0 meV per GPa.", "The least direct gap changes by −18 meV when squeezed and by +6 meV when stretched. Those make no single slope. The squeezed side alone gives a dE/d ln V of 0.91 eV and the stretched side 0.30, and neither counts as a result.", "A slope of under 1 eV in the volume is within the method's error, so even its sign is unsure."]}, "run_times": {"this_property": ["r²SCAN+rVV10 relaxation in a fixed cell, 5 runs (6 atoms, 294 k-points): from 14 s (1 step) to 27 s (4 steps) on 4 vCPUs (Intel Xeon), summing to 1.9 min.", "r²SCAN+rVV10 single point with band energies, 3 runs (6 atoms, 64 k-points, bands at 28 k-points): 11 to 13 s each on 4 vCPUs (Intel Xeon), summing to 35 s.", "Together these used 10 vCPU-minutes."]}}